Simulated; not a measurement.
{"formula": "C8H10ClNO3", "space_group": "P-1", "property": "refractive index and optical absorption", "method": {"name": "r²SCAN+rVV10 by independent particles, moved to HSE06's gap, without excitons, local fields, phonons or spin–orbit coupling", "program": "dft", "known_error": "In our tests on three crystals of molecules or rare-gas atoms the refractive index was 6 to 9% too high, partly because their relaxed cells are denser than the measured ones."}, "notes": ["Local fields, which are strong in a molecule or a molecular ion, would lower the index most along its bonds, and can halve the birefringence, though they hardly changed a carbonate's.", "The onsets rest on HSE06's gap, which is too narrow in such crystals, and leave out excitons, which lower a real edge and so take back much of that error, or reverse it. In our two tests, that gap lay 0.3 and 0.4 eV above the measured edge of absorption.", "Coordinates of k are in the reciprocal axes of the conventional cell.", "The remaining notes are on the crystal's structure and ground state.", "In a crystal of molecules, the gap in r²SCAN+rVV10 was typically 35 to 45% narrower than by G₀W₀ in our tests."], "values": {"refractive_index_at_long_wavelengths": 1.79, "electronic_permittivity": 3.22, "refractive_index_at_589_nm": 1.86, "refractive_index_at_589_nm_by_polarisation": {"perpendicular to the bc plane": 1.55, "at 28° from b": 1.83, "at 47° from c": 2.16}, "birefringence_at_long_wavelengths": 0.509, "birefringence_at_589_nm": 0.613, "abbe_number": 14, "onset_of_direct_absorption_at_1_per_μm_eV": 3.78, "onset_above_band_gap_eV": 0.04, "onset_of_direct_absorption_at_10_per_μm_eV": 3.79, "direct_absorption_at_589_nm_per_μm": 0, "efficiency_of_an_ideal_solar_cell_0.5_μm_thick_by_direct_absorption_percent": 0.3}, "structure": {"cell": {"a": 6.503, "b": 7.968, "c": 9.609, "alpha": 70.55, "beta": 75.28, "gamma": 69.31}, "sites": [["C", "2i", 0.2215, 0.4115, 0.3656], ["C", "2i", 0.2322, 0.6928, 0.9701], ["C", "2i", 0.2278, 0.2357, 0.4569], ["C", "2i", 0.2312, 0.8824, 0.8798], ["C", "2i", 0.227, 0.4502, 0.2119], ["C", "2i", 0.2224, 0.6373, 0.1189], ["C", "2i", 0.2395, 0.3054, 0.1548], ["C", "2i", 0.2456, 0.1323, 0.2508], ["H", "2i", 0.2113, 0.5193, 0.4143], ["H", "2i", 0.2418, 0.6008, 0.9055], ["H", "2i", 0.2233, 0.1967, 0.5764], ["H", "2i", 0.2126, 0.7356, 0.1776], ["H", "2i", 0.2462, 0.9666, 0.4645], ["H", "2i", 0.2473, 0.3257, 0.0365], ["H", "2i", 0.2574, 0.0144, 0.2141], ["H", "2i", 0.2658, 0.1101, 0.8806], ["H", "2i", 0.2858, 0.6455, 0.5879], ["H", "2i", 0.4093, 0.6955, 0.4246], ["O", "2i", 0.2143, 0.935, 0.7472], ["O", "2i", 0.2543, 0.9892, 0.9526], ["O", "2i", 0.2734, 0.739, 0.4921], ["N", "2i", 0.2399, 0.1016, 0.3978], ["Cl", "2i", 0.3307, 0.3565, 0.7513]], "relaxed_in": "r²SCAN+rVV10", "starting_structure": "a measured one from the Crystallography Open Database"}, "ground_state": {"method": "r²SCAN+rVV10", "program": "dft", "energy_above_hull_meV_per_atom": 193, "magnetic_order": "none"}, "notes_on_the_results": {"notes": ["Every transition is moved up by 0.86 eV, which makes the least direct gap 3.78 eV, as in HSE06. The band gap in HSE06 is 3.74 eV, and without phonons nothing is absorbed between the two.", "The transition across r²SCAN+rVV10's least direct gap, at a point near k = (0.54, 0.29, 0.07), is weak: its Kane energy 2|p|²/m is 0.59 eV, as a mean over polarisations. The first transition at that point whose mean Kane energy is 1 eV or more lies 2.67 eV higher. But absorption is strong just above that gap, so the transition across the least direct gap doesn't describe the edge.", "Some polarisation reaches 1 per μm at 3.78 eV, and at 3.87 eV all of them do, a spread of 0.09 eV. The first polarisation lies at 43° from c and the last at 31° from b, 88° apart.", "Up to 11 eV, the mean ε₂, smoothed by 0.1 eV, has 5 peaks, of which the lowest in energy and the most prominent are 5.5 at 4.3 eV, 2.3 at 6.4 eV, 1.5 at 6.9 eV and 1.7 at 8.2 eV.", "The remaining notes are on the crystal's structure and ground state.", "Its volume ends 6% smaller than in the measured structure from which it began. The calculation leaves out thermal and zero-point expansion."]}, "run_times": {"this_property": ["HSE06 single point with band energies (46 atoms, 24 k-points, bands at 7 k-points): 21 s on 32 vCPUs (AMD EPYC).", "r²SCAN+rVV10 single point with independent-particle optics (46 atoms, 48 k-points, 12-point k-mesh for the optics, 180 bands, k·p interpolation between the k-points): 25 s on 16 vCPUs (AMD EPYC).", "r²SCAN+rVV10 single point with independent-particle optics (46 atoms, 48 k-points, 1 k-point for the optics, 64 empty bands): 27 s on 16 vCPUs (AMD EPYC).", "Together these used 25 vCPU-minutes."]}}